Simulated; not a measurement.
{"formula": "RaAgAmS3", "space_group": "C2/m", "property": "orbital make-up of the electronic states", "method": {"name": "r²SCAN+rVV10, with Löwdin's projections of the states", "program": "our DFT code", "known_error": "In our tests on 61 crystals, our DFT code and VASP agreed within 0.05 eV on a centre and 1 point on a share nine times in ten, but another choice of orbitals often changes a share by 10 to 60% of itself, and typically moves a centre by 0.1 eV, or by 0.3 for an early metal's d and 0.7 for a metal's p."}, "notes": ["Our DFT code projects the states on free atoms' orbitals, made orthogonal by Löwdin's method, and our own script averages over energy, so counts and shares are approximate.", "A shell's centre is the mean energy of the middle 80% of its filled states, over all its element's atoms, and its marks are the means around their 10% and 90% points. Its count includes its share of the bonds, so a formally empty shell has one too.", "Energies are from the Fermi level, and states are counted down to −12 eV, or −17 for Am 6d and S 3p. A shell may have gaps between its marks, so its centre is a mean and needn't be a level. Weight in a distant band can pull a mark far out, and the centre too.", "In reality the 5f states of Am are much changed by spin–orbit coupling and by correlation, which are left out, so their figures are only a rough guide.", "Densities of states are of both spins, and are converged to about 5%, except beside narrow peaks and in dips. Those at the Fermi level are averaged over about 0.1 eV, so beside a steep edge they take in its tail.", "The rest of the states lies in shells that aren't named, such as most elements' outer s, or in no orbital, as between the atoms. Most metals' empty p shells aren't projected on, so their neighbours' counts and shares take in part of that weight.", "The empty d shell of Ra is projected on for the shares, and not for the counts.", "The d shells of Ra and Am are wide enough to take in part of the neighbours' states, so their weight in the filled states and at the Fermi level can be too high.", "The remaining notes are on the crystal's structure and ground state.", "Nearly all the compounds of Am and Ra from which the hull is built are copies of like elements' compounds, so a missing competing phase is likelier than usual.", "A partly filled 5f shell has several states in r²SCAN, and a calculation can end in one that is up to 0.1 eV per atom above the lowest, with another gap and another ranking of the magnetic orders. In our tests against measurement, r²SCAN bound trivalent americium too weakly, by about 0.8 eV for each Am atom, and tetravalent by 0.4. So it can make americium divalent where it really isn't.", "The ground state's moments on americium are the spins alone, without the orbital moments that spin–orbit coupling brings. In trivalent americium, the usual kind, the orbital moment cancels the spin, so americium may really have no moment.", "r²SCAN puts the filled 5f levels of americium too high and the empty ones too low, which can close a gap, and then makes its magnetic order unreliable.", "r²SCAN+rVV10 can give a metal moments that are too large, or that the real one lacks, and can choose the wrong order."], "caution": "The crystal's structure or ground state is in some doubt; see the notes after the results.", "values": {"filled_shells": {"Ag 4d": {"electrons_per_atom": 9.8, "centre_eV": -3.63, "lower_mark_eV": -4.6, "upper_mark_eV": -1.9}, "Am 6d": {"electrons_per_atom": 2.0, "centre_eV": null, "lower_mark_eV": null, "upper_mark_eV": -1.9}, "Am 5f": {"electrons_per_atom": 6.4, "centre_eV": -0.84, "lower_mark_eV": -1.9, "upper_mark_eV": -0.3}, "S 3p": {"electrons_per_atom": 4.9, "centre_eV": -2.66, "lower_mark_eV": -4.4, "upper_mark_eV": -1.2}}, "states_at_the_fermi_level_per_eV_per_atom": 0.38, "mean_states_per_eV_per_atom_in_ranges_from_the_fermi_level": {"−1.5 to 0 eV": 1.0, "−0.3 to 0 eV": 0.42, "0 to 0.3 eV": 0.42, "0 to 1.5 eV": 0.12}, "shares_at_the_fermi_level_percent": {"Am 5f": 68, "S 3p": 24, "Ra 6d": 2, "Ag 4d": 2, "Am 6d": 1, "the rest": 3}, "states_at_the_fermi_level_per_eV_per_atom_of_its_element": {"Ag 4d": 0.042, "Ra 6d": 0.051, "Am 6d": 0.033, "Am 5f": 1.56, "S 3p": 0.18}}, "structure": {"cell": {"a": 17.689, "b": 4.182, "c": 8.638, "beta": 103.74}, "sites": [["Ag", "4i", 0.0149, 0, 0.7043], ["Ra", "4i", 0.3638, 0, 0.9324], ["Am", "4i", 0.3376, 0, 0.4216], ["S", "2a", 0, 0, 0], ["S", "2d", 0, 0.5, 0.5], ["S", "4i", 0.1748, 0, 0.3693], ["S", "4i", 0.1723, 0, 0.7982]], "relaxed_in": "r²SCAN+rVV10", "starting_structure": "a guess, made by putting other elements into another crystal's structure, with its cell estimated from like compounds, by learned potentials and a fit to DFT's volumes"}, "ground_state": {"method": "r²SCAN+rVV10", "program": "our DFT code", "energy_above_hull_meV_per_atom": 46, "magnetic_order": "ferromagnetic", "kind_of_order_is_decided_in_this_method": false}, "notes_on_the_results": {"notes": ["Part of Am 6d lies far down, among the s bands, which pull its lower mark down to −12.8 eV, and can pull its centre too, which comes out at −5.07 eV, so neither is given as a value.", "Within 1.5 eV of the Fermi level the density of states, per eV and atom and averaged over about 0.1 eV, is highest (2.11) at −0.70 eV. It stays above half of that from −1.13 to −0.58 eV. Unaveraged, it is under 0.002, as in a gap or a very light band, from about +0.63 to +1.13 eV.", "The remaining notes are on the crystal's structure and ground state.", "The crystal lies 46 meV per atom above another structure of this formula, one built by analogy with a form of BaNdAgS₃, in space group Cmcm.", "The magnetic order is undecided, since the lowest states are too close to rank with confidence."]}, "run_times": {"this_property": ["Our DFT code, r²SCAN+rVV10 single point with density of states, 2 runs (12 atoms, 405 k-points, 2,048-point k-mesh for the density of states, spin-polarised): 7.4 to 11 min each on 16 vCPUs (Intel Xeon).", "Of these, the runs added for the analysis of the shells (methods run: r²SCAN+rVV10) used 2.9 vCPU-hours.", "Of these, the runs added for the analysis of the Fermi level (methods run: r²SCAN+rVV10) used 2.0 vCPU-hours.", "A calculation may also rest on runs that weren't added for it."]}}